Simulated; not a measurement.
{"formula": "La2IrGa3", "space_group": "Fmmm", "property": "Bader charges", "method": {"name": "r²SCAN, with Bader's analysis of the density", "program": "our DFT code", "known_error": "In our tests on over 100 crystals, our DFT code's and VASP's mean charges of an element differed by 0.01 e in the median, and by about 0.3 e at most, in perchlorates, where our DFT code's match a calculation with all the electrons."}, "notes": ["Sites are numbered by element in the order of the structure's list, and are given only where an element's atoms differ by 0.05 e or more.", "A Bader charge is not an oxidation state: in a salt it's usually smaller, and in an alloy it also counts how the atoms share the space.", "Our own script averages the atoms' charges, and gives any maximum of the density on a bond between two like atoms of a non-metal or metalloid to those atoms.", "Electrons between the atoms, as in an electride, count as an atom's unless the density has a maximum there.", "The values leave out spin–orbit coupling."], "values": {"mean_charges_e": {"La": 1.52, "Ir": -1.55, "Ga": -0.5}, "charges_of_unlike_sites_e": {"La1": 1.55, "La2": 1.48}, "mean_basin_volumes_Å3": {"La": 22.8, "Ir": 28.3, "Ga": 21.9}}, "structure": {"cell": {"a": 8.469, "b": 8.778, "c": 15.019}, "sites": [["La", "8f", 0.25, 0.25, 0.25], ["La", "8g", 0.2298, 0, 0], ["Ir", "8i", 0, 0, 0.1632], ["Ga", "8i", 0, 0, 0.3303], ["Ga", "16m", 0, 0.2471, 0.4153]], "relaxed_in": "r²SCAN", "starting_structure": "a calculated one from the Alexandria database"}, "ground_state": {"method": "r²SCAN", "program": "our DFT code", "energy_above_hull_meV_per_atom": 62, "magnetic_order": "none"}, "run_times": {"this_property": ["Our DFT code, r²SCAN single point with Bader charges (12 atoms, 360 k-points): 31 s on 16 vCPUs (Intel Xeon)."]}}